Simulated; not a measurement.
{"material": "amorphous In₈₉Sn₁₁ oxide", "family": "amorphous oxide semiconductors", "design": {"base": "In", "second": "Sn", "second_percent": 11, "third": null, "third_percent": 0, "fourth": null, "fourth_percent": 0}, "nominal_atomic_percent": {"In": 34.83, "O": 60.86, "Sn": 4.31}, "method": "One cell of this glass, which learned potentials quenched from the melt and DFT then relaxed. One cell's values scatter about the glass's. Springs kept the hot anions from pairing. So fast a quench leaves more disorder than a real glass has, and the composition may really crystallise or unmix. VASP then calculated the cells in r²SCAN+rVV10 at one k-point, without spin. A cell counts as relaxed if no force is over 0.15 eV/Å. A learned potential proposes how the ions follow a strain or a field, and directions in which it slides are pinned. That can leave one cell's modulus a fifth too high. The moduli are Voigt's averages, an upper bound. Neighbours are counted within 1.32 times the cation's usual distance to its three nearest anions, and their means are over the cations. The mean bond length averages each kind of bond's median. The formation energy is from the elements' crystals and molecules, whose runs had their own cutoff and k-meshes, with no correction. The electrons' responses are plain r²SCAN's. ε∞ is from our DFT code, by perturbation theory on a 3×3×3 mesh, with the cells as VASP had relaxed them. The ions' part of κ is VASP's, with Born charges from a finite field at one k-point. The spectrum is VASP's, of independent electrons on a 3×3×3 mesh, with the empty bands raised by HSE06's shift. Tauc's line is fitted where α is 30,000 to 200,000 per cm, and no gap is given where it ends well below the cells' lowest transitions. The index is at 633 nm, from our DFT code's ε∞, with that spectrum's dispersion.", "check_against_measurements": {"summary": "Against measurements on dense films and bulk glasses of oxides and oxynitrides, this method's mean error, and its root-mean-square error in a change, were: density 1% low and 5% (45 cases); Young's modulus 18% low and 21% (29 cases); index 1% high and 3% (34 cases); dielectric constant κ 3% low and 37% (76 cases); Tauc gap 13% low and 23% (31 cases, and 1 with no value). Over amorphous materials of all sorts, they were 1% high and 2% for 50 bond lengths, and 1% high and 13% for 53 coordination numbers. No formation energy or thermal conductivity was compared. Those cases had ε∞ from VASP's finite field at one k-point, so the index and κ with our DFT code's ε∞ haven't been compared with measurements.", "properties": {"density": {"bar": "met", "least_change_taken_as_resolved": "12%"}, "Young's modulus": {"bar": "missed, with an error in a change of 21% (23% among films), against a bar of 11% and 64% for predicting no change", "least_change_taken_as_resolved": "26%"}, "refractive index": {"bar": "missed, with an error in a change of 4.1% among films, against a bar of 3.5% and 19% for predicting no change", "least_change_taken_as_resolved": "7%"}, "dielectric constant κ": {"bar": "missed, with an error in a change of 37% (45% among films), against a bar of 15% and 90% for predicting no change", "least_change_taken_as_resolved": "57%"}, "mean bond length": {"bar": "missed, with an error in a change of 2.7% among films, against a bar of 2% and 22% for predicting no change", "least_change_taken_as_resolved": "4%"}, "mean coordination number": {"bar": "missed, with an error in a change of 13% (15% among films), against a bar of 10% and 69% for predicting no change", "least_change_taken_as_resolved": "17%"}}}, "atoms_in_the_cell": {"In": 34, "O": 61, "Sn": 5}, "density_g_per_cm3": 6.844, "youngs_modulus_gpa": 116.181, "mean_coordination": 5.641, "mean_bond_length_angstrom": 2.152, "formation_energy_ev_per_atom": -1.785, "static_dielectric_constant": 15.395, "refractive_index": 2.205, "bulk_modulus_gpa": 104.089, "shear_modulus_gpa": 44.21, "electronic_dielectric_constant": 4.525, "hse06_gap_between_levels_at_gamma_ev": 1.79, "failures": [], "structure_from_the_learned_potential": {"cubic_cell_side_angstrom": 11.011, "positions_angstrom": {"In": [[8.867, 10.44, 9.038], [4.279, 9.159, 10.115], [3.084, 0.935, 5.042], [2.157, 6.604, 1.936], [8.301, 6.435, 9.245], [2.757, 3.286, 7.474], [6.68, 0.87, 3.953], [4.902, 6.83, 4.528], [10.15, 7.456, 3.213], [7.467, 4.721, 2.667], [6.746, 0.721, 0.347], [0.113, 2.27, 10.141], [3.587, 1.431, 10.417], [7.902, 5.609, 5.803], [0.91, 2.109, 2.523], [7.943, 8.375, 0.42], [0.079, 4.976, 8.105], [1.141, 10.34, 8.118], [5.786, 1.111, 7.987], [9.969, 4.804, 0.722], [7.383, 8.771, 3.999], [10.018, 3.311, 5.087], [2.032, 4.883, 4.735], [4.182, 9.72, 2.39], [6.384, 3.737, 10.783], [5.655, 5.011, 7.991], [1.871, 8.561, 4.807], [0.417, 7.469, 10.166], [9.366, 10.992, 2.289], [6.479, 8.667, 7.486], [10.284, 8.097, 6.516], [2.966, 7.139, 7.6], [8.507, 2.898, 8.216], [5.424, 3.21, 5.4]], "O": [[1.606, 3.547, 9.191], [5.483, 4.71, 1.564], [1.571, 0.711, 9.871], [3.781, 1.666, 8.279], [1.726, 6.222, 9.038], [8.355, 10.423, 0.167], [8.08, 3.979, 4.482], [7.373, 4.597, 9.123], [3.923, 7.614, 2.735], [0.518, 3.783, 3.792], [10.484, 1.197, 3.824], [5.806, 5.252, 5.521], [1.05, 5.539, 0.483], [1.08, 4.27, 6.478], [3.299, 3.056, 5.466], [10.814, 9.556, 9.798], [2.27, 9.091, 9.58], [0.264, 0.221, 1.481], [8.905, 7.334, 5.079], [7.173, 10.634, 7.634], [3.038, 6.86, 5.449], [9.392, 5.706, 2.533], [7.853, 8.543, 9.221], [1.418, 8.471, 6.916], [7.738, 1.213, 2.168], [3.187, 10.541, 0.761], [9.973, 4.085, 9.598], [1.018, 8.29, 1.112], [7.085, 6.606, 7.476], [10.849, 9.218, 4.68], [6.9, 6.591, 0.078], [6.42, 3.052, 7.205], [5.717, 2.792, 3.419], [3.566, 6.513, 0.265], [8.387, 10.623, 4.524], [10.066, 10.038, 7.229], [8.075, 3.856, 0.928], [5.467, 8.737, 0.757], [1.058, 6.856, 3.733], [3.246, 4.921, 3.043], [2.909, 1.757, 3.036], [1.304, 0.439, 6.265], [10.809, 2.896, 1.023], [2.791, 3.159, 0.623], [9.357, 1.79, 6.303], [4.577, 4.272, 9.762], [4.649, 8.119, 8.339], [6.524, 6.792, 3.037], [7.038, 1.96, 9.636], [9.747, 1.317, 8.976], [10.185, 6.897, 8.187], [5.153, 2.055, 0.772], [6.046, 10.138, 3.038], [8.819, 8.837, 2.362], [9.562, 6.865, 10.899], [9.336, 4.467, 6.859], [5.203, 0.0, 9.901], [3.042, 10.06, 4.118], [5.227, 1.005, 5.573], [3.713, 5.165, 7.418], [5.98, 8.38, 5.46]], "Sn": [[2.698, 4.839, 10.389], [1.263, 10.107, 0.208], [10.194, 0.142, 5.513], [4.126, 3.218, 2.209], [5.318, 6.745, 1.285]]}}, "structure_relaxed_by_dft": {"cubic_cell_side_angstrom": 10.992, "positions_angstrom": {"In": [[8.851, 10.424, 9.025], [4.279, 9.128, 10.101], [3.084, 0.933, 5.037], [2.153, 6.6, 1.934], [8.297, 6.411, 9.232], [2.739, 3.267, 7.45], [6.692, 0.887, 3.955], [4.886, 6.818, 4.516], [10.124, 7.441, 3.196], [7.434, 4.677, 2.674], [6.736, 0.718, 0.353], [0.113, 2.269, 10.128], [3.578, 1.427, 10.391], [7.892, 5.599, 5.784], [0.925, 2.106, 2.514], [7.923, 8.365, 0.421], [0.076, 4.967, 8.091], [1.134, 10.328, 8.104], [5.773, 1.1, 7.961], [9.943, 4.788, 0.74], [7.366, 8.76, 3.998], [10.011, 3.31, 5.071], [2.032, 4.886, 4.723], [4.18, 9.726, 2.39], [6.369, 3.735, 10.753], [5.641, 5.012, 7.963], [1.863, 8.548, 4.792], [0.404, 7.45, 10.147], [9.359, 10.98, 2.269], [6.478, 8.645, 7.477], [10.264, 8.085, 6.505], [2.955, 7.123, 7.587], [8.488, 2.887, 8.197], [5.409, 3.21, 5.391]], "O": [[1.601, 3.531, 9.174], [5.463, 4.705, 1.549], [1.569, 0.707, 9.857], [3.762, 1.648, 8.252], [1.722, 6.203, 9.024], [8.356, 10.415, 0.17], [8.057, 3.937, 4.488], [7.354, 4.586, 9.098], [3.911, 7.619, 2.727], [0.536, 3.776, 3.778], [10.472, 1.206, 3.82], [5.795, 5.248, 5.51], [1.046, 5.525, 0.491], [1.069, 4.263, 6.458], [3.288, 3.053, 5.442], [10.795, 9.536, 9.784], [2.271, 9.064, 9.554], [0.284, 0.21, 1.493], [8.879, 7.332, 5.068], [7.164, 10.609, 7.615], [3.027, 6.85, 5.441], [9.355, 5.681, 2.552], [7.844, 8.526, 9.212], [1.414, 8.46, 6.906], [7.733, 1.222, 2.166], [3.188, 10.518, 0.754], [9.948, 4.089, 9.59], [1.012, 8.276, 1.119], [7.082, 6.597, 7.457], [10.827, 9.208, 4.659], [6.88, 6.569, 0.061], [6.403, 3.044, 7.194], [5.72, 2.804, 3.407], [3.566, 6.517, 0.252], [8.368, 10.607, 4.532], [10.044, 10.02, 7.217], [8.053, 3.843, 0.924], [5.489, 8.736, 0.762], [1.045, 6.836, 3.732], [3.26, 4.925, 3.04], [2.925, 1.742, 3.026], [1.306, 0.449, 6.257], [10.777, 2.879, 1.031], [2.772, 3.156, 0.628], [9.35, 1.797, 6.304], [4.556, 4.262, 9.735], [4.65, 8.078, 8.329], [6.511, 6.781, 3.037], [7.027, 1.945, 9.615], [9.735, 1.314, 8.963], [10.172, 6.893, 8.18], [5.137, 2.045, 0.769], [6.039, 10.141, 3.042], [8.795, 8.827, 2.356], [9.54, 6.853, 10.904], [9.322, 4.471, 6.846], [5.196, 10.981, 9.871], [3.034, 10.049, 4.117], [5.222, 1.002, 5.568], [3.694, 5.148, 7.394], [5.954, 8.365, 5.457]], "Sn": [[2.689, 4.832, 10.371], [1.267, 10.085, 0.205], [10.172, 0.146, 5.503], [4.121, 3.214, 2.202], [5.315, 6.74, 1.285]]}}, "run_times": ["melt and quench on the learned potential PET-MAD-S 1.6 (102 atoms): 4,079 s on 16 vCPUs (AMD EPYC).", "r²SCAN response to a field in our DFT code, 4 runs (97 to 102 atoms): 28 to 39 s each on one H100."]}